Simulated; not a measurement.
{"formula": "Mn6VO12", "space_group": "R-3", "property": "magnetocrystalline anisotropy and orbital moments", "method": {"name": "r²SCAN with spin–orbit coupling, by second variation with a local stand-in for r²SCAN's exchange–correlation kernel in the spins' response", "program": "dft", "known_error": "On 20 ferromagnetic metals in our tests, given their measured structures and orders, it had the measured easy direction for 15 and the anisotropy constant within a factor of two for 10, but another order can reverse its sign."}, "notes": ["These values belong to the calculated collinear order, which may well not be the real one, and another order would have others.", "The finest k-mesh has 2,000 points, with 110 empty bands and a smearing of 0.1 eV.", "The remaining notes are on the crystal's structure and ground state.", "r²SCAN+U can choose the wrong magnetic order, or give one to a crystal that really has none."], "caution": "The crystal's structure or ground state is in some doubt; see the notes after the results.", "structure": {"cell": {"a": 8.865, "c": 8.287}, "sites": [["Mn", "18f", 0.0358, 0.2554, 0.6503], ["V", "3a", 0, 0, 0], ["O", "18f", 0.0094, 0.1806, 0.8762], ["O", "18f", 0.0118, 0.2139, 0.3897]], "relaxed_in": "r²SCAN+U (U = 1.7 eV on Mn and 1 eV on V)", "starting_structure": "a calculated one from the Alexandria database"}, "values": {"anisotropy_constant_MJ_per_m3": null}, "ground_state": {"method": "r²SCAN+U", "program": "dft", "energy_above_hull_meV_per_atom": 92, "magnetic_order": "ferromagnetic", "kind_of_order_is_decided_in_this_method": false}, "notes_on_the_results": {"notes": ["None of the figures below is given as a value, since it is an oxide or a halide that comes out as a metal, which is often false and then spoils the anisotropy.", "Spin–orbit coupling is added to the collinear state by second variation. In r²SCAN the spin moments within atomic spheres are Mn 3.22, V 0.39 μB. This calculation leaves out the U, so its moments and gap differ from the ground state's. The net spin moment gives μ₀M = 1.43 T. The magnetic atoms are taken to be those of Mn and V.", "The easy axis comes out as c. Spins at right angles to it, along a, cost 0.055 meV per magnetic atom more, so K = 0.328 MJ/m³, to within about 0.021 from the k-points and their smearing.", "Orbital moments within atomic spheres, in second variation, with the spins along c and then along a, and positive where parallel to the atom's spin: Mn −0.015 and −0.014; V −0.007 and −0.006 μB.", "The remaining notes are on the crystal's structure and ground state.", "The search of magnetic orders also led to another form, with space group P-1 and 9.98 Å³ per atom, which is 7 meV per atom lower, and which the energy above the hull doesn't count.", "The V ions lie on a symmetry axis and, by a rough count from the net moment, may have their d level partly filled, and no run started from a Jahn–Teller distortion that alternates from ion to ion. So r²SCAN+U could have missed a gap that needs such a distortion, or an order of the orbitals or charges.", "The crystal comes out as a metal with its U, which suits insulators: a U favours moments, and an order of charges or orbitals that would open a gap can be missed."]}, "run_times": {"this_property": ["r²SCAN single point with force-theorem magnetic anisotropy, 2 runs (19 atoms, 250 k-points, spin-polarised): 53 s and 2.6 min (2,000-point k-mesh for the non-self-consistent bands) on 16 vCPUs (AMD EPYC).", "pymatgen, Ewald sums of magnetic dipoles: 1 s on 4 vCPUs (AMD EPYC).", "Together these used 56 vCPU-minutes."]}}